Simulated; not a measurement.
{"formula": "Pb0.622Mg0.378Se", "space_group": "Fm-3m", "property": "random alloy", "of": {"alloy": "Pb1-xMgxSe", "x": 0.378}, "method": {"name": "r²SCAN+rVV10 on a special quasirandom cell of 90 atoms, at 0 K and without the entropy of mixing; the gap is HSE06's without spin–orbit coupling, self-consistent on one k-point, plus what a dense mesh adds in the end members, and with degenerate band edges averaged", "program": "The DFT code, and icet 4.0 for the arrangement", "known_error": "In our tests on 56 compounds of Tl, Pb or Bi, HSE06 without spin–orbit coupling missed the measured gap by 0.5 eV on average, and was usually too wide."}, "notes": ["That figure is of the gap at L, which is 0.72 eV in PbSe and 5.37 in MgSe.", "The distances are means over each shared site's 6 nearest atoms.", "The formation energy is relative to fcc Pb, hcp Mg and trigonal Se."], "caution": "Some of these results are doubtful; see the notes after them.", "values": {"band_gap_eV": 1.67, "band_gap_with_spin_orbit_eV": 1.24, "gap_type": null, "bowing_at_this_x_eV": null, "end_members_gaps_in_this_structure_eV": {"PbSe": 0.72, "MgSe": 2.67}, "mixing_energy_meV_per_atom": 55.1, "interaction_parameter_eV_per_shared_site": 0.469, "formation_energy_eV_per_atom": -0.918, "density_g_per_cm3": 6.96, "volume_Å3_per_atom": 25.91, "volume_above_vegards_law_percent": 1.9, "mean_nearest_neighbour_distances_Å": {"Pb–Se": 3.04, "Mg–Se": 2.84}}, "structure": {"cell": {"a": 5.918}, "sites": [[{"Pb": 0.622, "Mg": 0.378}, "4a", 0, 0, 0], ["Se", "4b", 0.5, 0.5, 0.5]], "relaxed_in": "r²SCAN+rVV10", "starting_structure": "one between the relaxed PbSe and MgSe, both begun in the structure of PbSe, which is a measured one from the Crystallography Open Database"}, "ground_state": {"method": "r²SCAN+rVV10", "program": "dft", "energy_above_hull_meV_per_atom": 55}, "notes_on_the_results": {"notes": ["The gap lies 0.2 eV above the line between the end members', and may be too wide by about as much, since so small a cell lacks the larger clusters that would narrow it.", "The valence top has only 16% of its weight at L, unlike an end member's, so the gap counts as neither direct nor indirect. It may be narrower in a larger cell.", "The gap with spin–orbit coupling is HSE06's, less the 0.43 eV that the coupling takes from r²SCAN+rVV10's gap in this cell.", "The bowing has no value, since a band edge is unlike the end members'. Taken as they stand, the gaps would give 3.42 eV.", "The structure is the supercell's average, in PbSe's symmetry, and the atoms lie up to 0.42 Å from its sites. A learned potential took the relaxation's first steps, and DFT finished it."]}, "run_times": {"this_property": ["r²SCAN+rVV10 single point, 4 runs (2 atoms): from 3 s (6×6×6 k-mesh, spin-polarised) to 8 s (360 k-points) on 4 vCPUs (AMD EPYC), summing to 17 s.", "r²SCAN+rVV10 relaxation (2 atoms, 7×7×7 k-mesh, 4 steps): 10 s on 4 vCPUs (AMD EPYC 7R43).", "r²SCAN+rVV10 single point with band energies, 3 runs (2 atoms): from 3 s (7×7×7 k-mesh, bands at 73 k-points) to 5 s (45 k-points, bands at 3 k-points) on 4 vCPUs, summing to 11 s.", "r²SCAN+rVV10+SOC single point with band energies, 2 runs (2 atoms): 4 s (6×6×6 k-mesh, bands at 6 k-points) and 8 s (45 k-points, bands at 3 k-points) on 4 vCPUs (AMD EPYC).", "r²SCAN+rVV10+SOC single point with density of states (2 atoms, 13×13×13 k-mesh): 9 s on 4 vCPUs (AMD EPYC).", "The learned potential PET-MAD, first guess at the structure, which DFT may not use (2 atoms): 12 s on 4 vCPUs (AMD EPYC).", "r²SCAN+rVV10 single point, 4 runs (2 atoms): from 4 s (6×6×6 k-mesh, spin-polarised) to 9 s (360 k-points) on 4 vCPUs (Intel Xeon), summing to 27 s.", "r²SCAN+rVV10 relaxation, 3 runs (2 atoms): from 5 s (5×5×5 k-mesh, 2 steps) to 6 s (5×5×5 k-mesh, 5 steps) on 4 vCPUs (Intel Xeon), summing to 17 s.", "r²SCAN+rVV10 relaxation (90 atoms, 2×2×2 k-mesh, 8 steps): 8.5 min on 16 vCPUs (Intel Xeon).", "r²SCAN+rVV10 single point with band energies, 6 runs (2 atoms): from 4 s (6×6×6 k-mesh, bands at 18 k-points) to 6 s (45 k-points, bands at 3 k-points) on 4 vCPUs (Intel Xeon), summing to 30 s.", "r²SCAN+rVV10 single point with band energies (90 atoms, 1 k-point, bands at 4 k-points): 52 s on 16 vCPUs (Intel Xeon).", "The learned potential PET-MAD, relaxations of the shaken end members, with the choice of their supercell (90 atoms): 51 s on 4 vCPUs (AMD EPYC).", "HSE06 single point with band energies, 2 runs (2 atoms, bands at 3 k-points): 10 s (6×6×6 k-mesh) and 11 s (45 k-points) on 16 vCPUs (AMD EPYC).", "HSE06 single point with band energies, 2 runs (2 atoms, bands at 3 k-points): 3 s (6×6×6 k-mesh) and 4 s (45 k-points) on 16 vCPUs (AMD EPYC).", "icet and the learned potential PET-MAD, search for a special quasirandom structure, and its relaxation to start DFT from (90 atoms): 85 s on 4 vCPUs (AMD EPYC).", "r²SCAN+rVV10+SOC single point with band energies (2 atoms, 45 k-points, bands at 3 k-points): 8 s on 4 vCPUs (Intel Xeon).", "r²SCAN+rVV10+SOC single point with band energies (90 atoms, 1 k-point, bands at 1 k-point): 61 s on 16 vCPUs (AMD EPYC).", "HSE06 single point with unfolded bands (90 atoms, 1 k-point, bands at 1 k-point): 25 min on 32 vCPUs (Intel Xeon).", "Together these used 17 vCPU-hours.", "Of these, the runs added for a random alloy's supercell (methods run: r²SCAN+rVV10, a learned potential, HSE06, r²SCAN+rVV10+SOC) used 17 vCPU-hours.", "A calculation may also rest on runs that weren't added for it.", "Its runs, timed or not, include those on its pure end members."]}}